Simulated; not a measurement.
{"formula": "Li3NpV2S6", "space_group": "C2/m", "property": "Mössbauer parameters", "of": {"nucleus": "237Np"}, "method": {"name": "r²SCAN", "program": "dft", "known_error": "In our tests its isomer shifts missed 6 measured ones by 6 mm/s on average, of a range of 92."}, "notes": ["The parameters are for atoms at rest. They are calculated with harder PAW data than usual. Velocities are for the γ ray of 59.54 keV. The coupling is eQVzz, for the ground level's tabulated quadrupole moment Q of +3886 mb (Stone, IAEA, INDC(NDS)-0833, 2021).", "The isomer shift is against NpAl₂, from the density at the nucleus by a straight line that is fitted to the measured shifts of 6 sites. So few sites, of which only one is in a metal, make the known error itself unsure. The one of Np(VI) was missed by 16 mm/s when it was left out of the fit. We haven't compared this nucleus's calculated couplings with measured ones.", "Spin–orbit coupling is left out, which can move the gradients at and beside Np. In our tests it moved some heavy elements' by next to nothing, and Bi's in Bi₂Se₃ by over half.", "The gradients are those of the magnetic state, whose order, uneven filling of the orbitals or slight distortion can give a site a gradient or an asymmetry that the structure's symmetry forbids.", "The remaining notes are on the crystal's structure and ground state.", "A partly filled 5f shell has several states in r²SCAN, and a calculation can end in one that is up to 0.1 eV per atom above the lowest, with another gap and another ranking of the magnetic orders.", "The ground state's moments on neptunium are the spins alone, without the orbital moments that spin–orbit coupling brings. The real moments on neptunium, and their order, may be quite different, or they may vanish.", "r²SCAN puts the filled 5f levels of neptunium too high and the empty ones too low, so the real gap may be much wider than r²SCAN's.", "r²SCAN can choose the wrong magnetic order, or give one to a crystal that really has none."], "structure": {"cell": {"a": 6.352, "b": 10.822, "c": 6.495, "beta": 108.91}, "sites": [["Li", "2a", 0, 0, 0], ["Li", "4g", 0, 0.3277, 0], ["Np", "2d", 0, 0.5, 0.5], ["V", "4h", 0, 0.1573, 0.5], ["S", "4i", 0.2287, 0, 0.7449], ["S", "8j", 0.2459, 0.1779, 0.2652]], "relaxed_in": "r²SCAN", "starting_structure": "a calculated one from the Alexandria database"}, "values": {"sites": {"Np": {"isomer_shift_mm_per_s": -3, "quadrupole_coupling_mm_per_s": null}}}, "ground_state": {"method": "r²SCAN", "program": "dft", "energy_above_hull_meV_per_atom": 1, "magnetic_order": "antiferromagnetic"}, "notes_on_the_results": {"notes": ["At Np the calculation gives a quadrupole coupling eQVzz of +18.90 mm/s, from Vzz = +9.66 at 71° to its shortest bond (to S) and η = 0.59, with Vzz in 10²¹ V/m².", "No quadrupole coupling is given as a value, since the f shell may be partly filled, and this calculation can't be relied on for which of its orbitals are filled.", "No hyperfine field is given, since at Np it usually comes mostly from the 5f electrons' orbital moment, which needs spin–orbit coupling."]}, "run_times": {"this_property": ["r²SCAN single point with electric field gradients (24 atoms, 96 k-points, spin-polarised, 800 eV cutoff): 2.2 min on 16 vCPUs (Intel Xeon)."]}}